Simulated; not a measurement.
{"formula": "CH3NH3InCl3", "space_group": "Pm", "property": "relaxed structure and formation energy", "method": {"name": "r²SCAN+rVV10", "program": "dft", "known_error": "On molecular and organic crystals with hydrogen in our tests, none with a Hubbard U, it put 14 formation energies 0.1 eV per atom below their measured enthalpies, and made volumes 5% too small, on average. Its competing phases and elements may have used any of our builds. Put on one zero, their energies agreed within 0.13 meV per atom in nine of ten, but about one magnetic run in fifty ended in another state."}, "notes": ["A learned potential took the relaxation's first steps, and DFT finished it. No distortion of lower symmetry was looked for, except any that an order of spins or orbitals brings, so the crystal may be unstable against one.", "The hull is built from a list of measured and predicted phases of these elements, in the same method. Most of those were relaxed by a learned potential and then loosely by DFT, which in a few left the potential's cell as it was.", "The states at the Fermi level are averaged over about 0.1 eV.", "The formation energy leaves out zero-point energy, which matters with so much hydrogen, and in our tests those of compounds rich in N–H bonds lay 0.06 to 0.19 eV per atom below their measured enthalpies.", "An organic compound can lie far above the hull and still keep, since its bonds change only over high barriers.", "A label such as H1 counts that element's sites, in the structure's order.", "The formation energy is relative to N₂ molecules, H₂ molecules, fcc In, graphite and Cl₂ molecules.", "Our list of phases has no other structure of this formula, so none was compared."], "caution": "Some of these results are doubtful; see the notes after them.", "values": {"formation_energy_eV_per_atom": -0.674, "energy_above_hull_meV_per_atom": 70, "cohesive_energy_eV_per_atom": 3.43, "band_gap_eV": 0.0, "states_at_fermi_level_per_eV_per_atom": 0.07, "unenhanced_sommerfeld_coefficient_mJ_per_K2_per_mol_of_atoms": 0.18, "density_g_per_cm3": 2.6, "volume_Å3_per_atom": 13.46, "magnetic_order": "none", "dimensions_of_bonding": 3, "is_polar": true, "nearest_neighbours_Å": {"N–H": 1.02, "H–C": 1.09, "H–Cl": 2.31, "In–Cl": 2.66}, "neighbours": {"N": "3 H (1 at 1.02 and 2 at 1.03 Å) and 1 C at 1.48 Å", "H1 and H3": "1 C at 1.09 Å", "H2": "1 N at 1.02 Å, facing 1 Cl at 2.67 Å (N–H···Cl 141°)", "H4": "1 N at 1.03 Å, facing 1 Cl at 2.31 Å (N–H···Cl 166°)", "In": "6 Cl (2 at 2.66, 3 at 2.70 and 1 at 2.99 Å)", "C": "3 H at 1.09 Å and 1 N at 1.48 Å", "Cl1": "1 H at 2.67 Å (bonded to another atom) and 2 In at 2.70 Å (In–Cl–In 172°)", "Cl2": "2 In at 2.66 and 2.70 Å (174° apart)", "Cl3": "2 H at 2.31 Å (bonded to other atoms) and 2 In at 2.66 and 2.99 Å (In–Cl–In 169°)"}, "lowest_mixture_of_other_formulas": [{"formula": "In(NH3)3Cl3", "space_group": "P-1", "share_of_atoms": 0.444, "formation_energy_eV_per_atom": -0.761, "structure_is_from": "the Materials Project"}, {"formula": "CH4", "space_group": "I-43m", "share_of_atoms": 0.312, "formation_energy_eV_per_atom": -0.258, "structure_is_from": "the Materials Project"}, {"formula": "InCl3", "space_group": "C2/m", "share_of_atoms": 0.222, "formation_energy_eV_per_atom": -1.461, "structure_is_by_analogy": true}, {"formula": "C", "share_of_atoms": 0.021}], "energy_above_that_mixture_meV_per_atom": 70}, "structure": {"cell": {"a": 5.358, "b": 5.385, "c": 5.626, "beta": 95.77}, "sites": [["N", "1a", 0, 0, 0], ["H", "1a", 0.0528, 0, 0.6361], ["H", "1a", 0.1014, 0, 0.1641], ["H", "2c", 0.2842, 0.166, 0.8228], ["H", "2c", 0.8869, 0.1549, 0.9892], ["In", "1b", 0.6005, 0.5, 0.392], ["C", "1a", 0.1685, 0, 0.806], ["Cl", "1a", 0.5758, 0, 0.3637], ["Cl", "1b", 0.1015, 0.5, 0.366], ["Cl", "1b", 0.6529, 0.5, 0.8678]], "relaxed_in": "r²SCAN+rVV10", "before_relaxation": {"source": "a calculated one from the Alexandria database", "space_group": "Pm", "cell": {"a": 5.385, "b": 5.423, "c": 6.215, "beta": 98.06}, "sites": [["N", "1a", 0, 0, 0], ["H", "1a", 0.0396, 0, 0.6669], ["H", "1a", 0.1081, 0, 0.151], ["H", "2c", 0.2783, 0.1656, 0.839], ["H", "2c", 0.8861, 0.1555, 0.9885], ["In", "1b", 0.596, 0.5, 0.4242], ["C", "1a", 0.161, 0, 0.8235], ["Cl", "1a", 0.5684, 0, 0.3574], ["Cl", "1b", 0.0881, 0.5, 0.37], ["Cl", "1b", 0.6658, 0.5, 0.8492]]}}, "notes_on_the_results": {"notes": ["Through its 6 Cl, In shares corners with 6 In (In–Cl–In 169 to 174°). That count leaves out N and C.", "The crystal's strongest bonds, judged by their lengths, formed layers before its relaxation, and now form a three-dimensional network. A bond that joins them, In–Cl, has shortened from 3.65 to 2.99 Å.", "No moments survive from a start with parallel spins.", "In our runs, under 1% of the halogen-rich crystals that began from a measured structure were metals without moments. So the real crystal may distort, split its valences or take moments, and have a gap, though HSE06 seldom opened one in such a metal's own structure."]}, "run_times": {"relaxation_and_ground_state": ["The learned potential PET-MAD, first guess at the structure, which DFT may not use (12 atoms): 18 s on 4 vCPUs (AMD EPYC).", "r²SCAN+rVV10 single point, 2 runs (12 atoms): 12 s (120 k-points, light settings) and 17 s (54 k-points, spin-polarised) on 4 vCPUs (Intel Xeon).", "r²SCAN+rVV10 single point (12 atoms, 120 k-points, spin-polarised, light settings): 9 s on 16 vCPUs (Intel Xeon).", "r²SCAN+rVV10 relaxation, 3 runs (12 atoms): from 13 s (210 k-points, 11 steps) to 21 s (540 k-points, 4 steps) on 16 vCPUs, summing to 55 s.", "r²SCAN+rVV10 single point with band energies (12 atoms, 280 k-points, bands at 380 k-points): 15 s on 16 vCPUs (Intel Xeon).", "Together these used 24 vCPU-minutes."]}}